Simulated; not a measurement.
{"formula": "Cs2CdCl2F2", "space_group": "I4/mmm", "property": "refractive index and optical absorption", "method": {"name": "r²SCAN+rVV10 by independent particles, moved to HSE06's gap, without excitons, local fields, phonons or spin–orbit coupling", "program": "dft", "known_error": "In our tests on 54 crystals with direct gaps over 1.2 eV, it missed the refractive index measured below the gap by 3% on average, while Abbe numbers were about a quarter too high, and absorption near the edge was often only half the measured."}, "notes": ["The onsets rest on HSE06's gap, which is too narrow in such halides, and leave out excitons, which lower a real edge and so take back part of that error. In our tests on five, that gap lay from 1.5 eV under the measured edge of absorption to 0.3 above it.", "The remaining notes are on the crystal's structure and ground state.", "The gap of a halide in r²SCAN+rVV10 is typically 25 to 35% too narrow, by our tests."], "structure": {"cell": {"a": 4.725, "c": 16.088}, "sites": [["Cs", "4e", 0, 0, 0.3744], ["Cd", "2a", 0, 0, 0], ["Cl", "4e", 0, 0, 0.1576], ["F", "4c", 0, 0.5, 0]], "relaxed_in": "r²SCAN+rVV10", "starting_structure": "a calculated one, made by putting other elements into a structure from the Materials Project or the Crystallography Open Database and relaxing it with the learned potential PET-OMat"}, "values": {"refractive_index_at_long_wavelengths": 1.65, "electronic_permittivity": 2.74, "refractive_index_at_589_nm": 1.67, "refractive_index_at_589_nm_by_polarisation": {"across c": 1.66, "along c": 1.71}, "birefringence_at_long_wavelengths": 0.049, "birefringence_at_589_nm": 0.054, "abbe_number": 51, "onset_of_direct_absorption_at_1_per_μm_eV": 5.63, "onset_above_band_gap_eV": 0.28, "onset_of_direct_absorption_at_10_per_μm_eV": 6.49, "direct_absorption_at_589_nm_per_μm": 0, "efficiency_of_an_ideal_solar_cell_0.5_μm_thick_by_direct_absorption_percent": 0.0}, "ground_state": {"method": "r²SCAN+rVV10", "program": "dft", "energy_above_hull_meV_per_atom": 13, "magnetic_order": "none"}, "notes_on_the_results": {"notes": ["Every transition is moved up by 0.93 eV, which makes the least direct gap 5.53 eV, as in HSE06. The band gap in HSE06 is 5.35 eV, and without phonons nothing is absorbed between the two.", "The transition across r²SCAN+rVV10's least direct gap, at Γ, is allowed: its Kane energy 2|p|²/m is 1.25 eV, as a mean over polarisations (1.9 across c and 0.00 along c). That is summed over the 2 transitions within about 0.03 eV of the lowest.", "Some polarisation reaches 1 per μm at 5.58 eV, and at 6.00 eV all of them do, a spread of 0.42 eV. By axis, it is first reached at 5.58 eV across c and 6.00 eV along c.", "Up to 13 eV, the mean ε₂, smoothed by 0.1 eV, has peaks of 2.5 at 9.4 eV and 3.5 at 10.8 eV."]}, "run_times": {"this_property": ["HSE06 single point with band energies (7 atoms, 32 k-points, bands at 2 k-points): 9 s on 16 vCPUs (Intel Xeon).", "r²SCAN+rVV10 single point with independent-particle optics (7 atoms, 100 k-points, 50-point k-mesh for the optics, 67 bands, k·p interpolation between the k-points): 19 s on 4 vCPUs (Intel Xeon).", "r²SCAN+rVV10 single point with independent-particle optics (7 atoms, 100 k-points, 1 k-point for the optics, 19 empty bands): 12 s on 4 vCPUs (Intel Xeon).", "Together these used 4.5 vCPU-minutes."]}}